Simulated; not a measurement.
{"formula": "LaY3Se4", "space_group": "P6_3/mmc", "property": "orbital make-up of the electronic states", "method": {"name": "r²SCAN+rVV10, with Löwdin's projections of the states", "program": "our DFT code", "known_error": "In our tests on 61 crystals, our DFT code and VASP agreed within 0.05 eV on a centre and 1 point on a share nine times in ten, but another choice of orbitals often changes a share by 10 to 60% of itself, and typically moves a centre by 0.1 eV, or by 0.3 for an early metal's d and 0.7 for a metal's p."}, "notes": ["Our DFT code projects the states on free atoms' orbitals, made orthogonal by Löwdin's method, and our own script averages over energy, so counts and shares are approximate.", "A shell's centre is the mean energy of the middle 80% of its filled states, over all its element's atoms, and its marks are the means around their 10% and 90% points. Its count includes its share of the bonds, so a formally empty shell has one too.", "Energies are from the Fermi level, and states are counted down to −12 eV, or −17 for La 5d, Y 4d and Se 4p. A shell may have gaps between its marks, so its centre is a mean and needn't be a level. Weight in a distant band can pull a mark far out, and the centre too.", "Densities of states are of both spins, and are converged to about 5%, except beside narrow peaks and in dips. Those at the Fermi level are averaged over about 0.1 eV, so beside a steep edge they take in its tail.", "The rest of the states lies in shells that aren't named, such as most elements' outer s, or in no orbital, as between the atoms. Most metals' empty p shells aren't projected on, so their neighbours' counts and shares take in part of that weight.", "The d shells of La and Y are wide enough to take in part of the neighbours' states, so their weight in the filled states and at the Fermi level can be too high.", "The f shell of La is empty in the free atom, so its count is mixed in from other states, and its weight in the filled states and at the Fermi level depends much on the projection.", "These states are calculated without spin–orbit coupling, which would split Se 4p."], "values": {"filled_shells": {"La 5d": {"electrons_per_atom": 2.2, "centre_eV": null, "lower_mark_eV": null, "upper_mark_eV": -0.3}, "La 4f": {"electrons_per_atom": 0.2, "centre_eV": -2.38, "lower_mark_eV": -5.0, "upper_mark_eV": -0.1}, "Y 4d": {"electrons_per_atom": 2.2, "centre_eV": null, "lower_mark_eV": null, "upper_mark_eV": -0.4}, "Se 4p": {"electrons_per_atom": 4.6, "centre_eV": -5.08, "lower_mark_eV": -6.3, "upper_mark_eV": -4.1}}, "states_at_the_fermi_level_per_eV_per_atom": 0.49, "mean_states_per_eV_per_atom_in_ranges_from_the_fermi_level": {"−1.5 to 0 eV": 0.31, "−0.3 to 0 eV": 0.42, "0 to 0.3 eV": 0.54, "0 to 1.5 eV": 0.81}, "shares_at_the_fermi_level_percent": {"Y 4d": 60, "La 5d": 19, "Se 4p": 7, "La 4f": 5, "the rest": 8}, "states_at_the_fermi_level_per_eV_per_atom_of_its_element": {"La 5d": 0.77, "La 4f": 0.19, "Y 4d": 0.79, "Se 4p": 0.073}}, "structure": {"cell": {"a": 4.081, "c": 27.47}, "sites": [["La", "2c", "1/3", "2/3", 0.25], ["Y", "2a", 0, 0, 0], ["Y", "4f", "1/3", "2/3", 0.6201], ["Se", "4e", 0, 0, 0.1793], ["Se", "4f", "1/3", "2/3", 0.06]], "relaxed_in": "r²SCAN+rVV10", "starting_structure": "a calculated one from the Alexandria database"}, "ground_state": {"method": "r²SCAN+rVV10", "program": "our DFT code", "energy_above_hull_meV_per_atom": 8, "magnetic_order": "none"}, "notes_on_the_results": {"notes": ["Part of La 5d lies far down, among the s bands, which pull its lower mark down to −9.3 eV, and can pull its centre too, which comes out at −3.08 eV, so neither is given as a value.", "Part of Y 4d lies far down, among the s bands, which pull its lower mark down to −10.9 eV, and can pull its centre too, which comes out at −3.89 eV, so neither is given as a value.", "Within 1.5 eV of the Fermi level the density of states, per eV and atom and averaged over about 0.1 eV, is highest (1.92) at the upper end of that range. Within 1.5 eV of the Fermi level it is lowest (0.13) at the lower end of that range."]}, "run_times": {"this_property": ["Our DFT code, r²SCAN+rVV10 single point with density of states (16 atoms, 300 k-points, 1,083-point k-mesh for the density of states): 37 s on 16 vCPUs (AMD EPYC)."]}}